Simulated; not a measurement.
{"formula": "AgCuZnSnSe4", "space_group": "I-4", "property": "surface energy and band edges", "of": {"face": "(1 0 1)", "terminations": ["half a plane of Cu, with Se at 0.66 Å beneath it as cut", "half a plane of Cu, with Se at 0.53 Å beneath it as cut"]}, "method": {"name": "r²SCAN+rVV10 on a slab", "program": "dft"}, "notes": ["The cut leaves half of one plane on each side, and a face that ends in a whole plane can have very different values.", "The cut breaks 5.3 Cu–Se (2.41 Å), 2.7 Ag–Se (2.61 Å) and 2.7 Zn–Se (2.44 Å) bonds per nm², for the two new faces together.", "The slab's two sides differ, so its energy and stress are their means, and any pair of numbers is in the order of the terminations.", "The slab is bare and stoichiometric. A learned potential (PET-OMat) chose its cut.", "The values leave out spin–orbit coupling.", "The remaining notes are on the crystal's structure and ground state.", "r²SCAN+rVV10 puts Cu's and Ag's filled d levels too high, so such a compound's gap is typically 0.6 to 1.1 eV too narrow, and can close."], "caution": "Some of these results are doubtful; see the notes after them.", "structure": {"cell": {"a": 5.804, "c": 11.531}, "sites": [["Ag", "2a", 0, 0, 0], ["Cu", "2c", 0, 0.5, 0.25], ["Zn", "2b", 0, 0, 0.5], ["Sn", "2d", 0, 0.5, 0.75], ["Se", "8g", 0.2257, 0.2497, 0.3727]], "relaxed_in": "r²SCAN+rVV10", "starting_structure": "a calculated one from the Open Quantum Materials Database", "slab": {"atoms": 64, "thickness_A": 20.7, "surface_cell": {"a": 7.08, "b": 10.84, "gamma": 102.3}}}, "values": {"mean_surface_energy_J_per_m2": null, "ionisation_energy_eV": null, "electron_affinity_eV": null}, "ground_state": {"method": "r²SCAN+rVV10", "program": "dft", "energy_above_hull_meV_per_atom": 21, "magnetic_order": "none"}, "notes_on_the_results": {"notes": ["As cut, the slab seems to have an electric field inside, from a polar cut or from charge that passes between its sides, and it wasn't relaxed. Another termination of this face needn't have one. Such a field tilts a slab's levels, and makes its energy depend on its thickness. So its figures are unreliable, and none is given as a value."], "on_the_method": {"known_error": "None applies, since it gives no value."}}, "run_times": {"this_property": ["The learned potential PET-OMat, first guess at the structure, which DFT may not use (8 atoms): 11 s on 4 vCPUs (AMD EPYC).", "The learned potential PET-OMat, screening and relaxations of candidate slabs, 5 runs (at most 128 atoms): from 50 s (1 face) to 2.8 min (14 faces) on 16 vCPUs, summing to 7.7 min.", "r²SCAN+rVV10 single point, 35 runs: from 18 s (24 atoms, 9 k-points, cell with vacuum) to 9.3 min (96 atoms, 28 k-points, cell with vacuum) on 16 vCPUs (AMD EPYC), summing to 83 min.", "r²SCAN+rVV10 single point, 8 runs: from 17 s (8 atoms, 144 k-points) to 1.9 min (8 atoms, 1,024 k-points) on 4 vCPUs, summing to 7.3 min.", "r²SCAN+rVV10 relaxation in a fixed cell, 7 runs (cell with vacuum): from 60 s (32 atoms, 12 k-points, 6 steps) to 4.2 min (64 atoms, 6 k-points, 12 steps) on 16 vCPUs (AMD EPYC), summing to 16 min.", "HSE06 single point with band energies, 2 runs (8 atoms, 75 k-points): 29 s (bands at 1 k-point) and 43 s (bands at 3 k-points) on 16 vCPUs (Intel Xeon).", "HSE06 single point, 3 runs: from 38 s (8 atoms, 75 k-points) to 33 min (32 atoms, 8 k-points, cell with vacuum) on 16 vCPUs (AMD EPYC), summing to 53 min.", "r²SCAN+rVV10 single point with band energies, 2 runs (8 atoms, bands at 1 k-point): 9 s (5×5×5 k-mesh) and 15 s (75 k-points) on 4 vCPUs (AMD EPYC).", "r²SCAN+rVV10 single point with band energies (48 atoms, 50 k-points, bands at 22 k-points, cell with vacuum): 4.4 min on 16 vCPUs (AMD EPYC).", "Together these used 44 vCPU-hours.", "These runs were for 9 cuts of its faces together."]}}